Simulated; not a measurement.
{"material": "Zn(0001) on Si₃N₄(10−10) (α-silicon nitride structure)", "family": "metal films on covalent crystals", "design": {"metal": "Zn(0001)", "substrate": "alpha-Si3N4(10-10)"}, "interface": "Zn(0001) on Si₃N₄(10−10) (α-silicon nitride structure)", "metal_structure": "hcp", "model": "A clean film on a clean face, at 0 K. It is strained to a common cell with at least six of its atoms to a layer, and never to a smaller one or a multiple of that, even where the two lattices match, so it usually meets the face at many different sites. The work of adhesion is the work to part them, or twice the metal's surface energy if that is less. The contact angle follows from it by the Young–Dupré equation.", "method": "r²SCAN+rVV10 with PAW, in the DFT code. The learned potential PET-MAD searched for the face's reconstruction and the film's placing, and DFT relaxed the lowest that it found, with the ceramic's lower half held and the film's outer layers rigid. There is no dipole correction. The search had left different reconstructions on the slab's top and its underside, and the film was laid on each. The first is the top's, and the second is the underside's, copied to the top. The work is counted from the more stable interface, which is the first, to the lower of the two bare slabs and of the two free films. The structures, the distances and the work before the sides relax are that interface's. The ceramic's surface energy is that of a slab with the lower of those two reconstructions on both sides, by r²SCAN+rVV10, with its own PAW datasets and a smooth cutoff centred on 510 eV. Each material's crystal, the ceramic's surface energy and the metal's were calculated once beforehand, and aren't among this design's timed runs. The crystals are from the DFT code, and a surface energy whose method isn't given above is from the DFT code.", "check_against_measurements": {"summary": "This method failed its check. The work of adhesion was compared with published wetting, mostly read at second hand. Nearly all is of liquid drops, whose works were divided by 0.78, the median ratio of the liquids' measured tensions to the calculated surface energies. On 27 pairs, changes were 0.65 J/m² off, where 0.45 was allowed and predicting none gives 0.61, and the values were 0.7 J/m² too high on average, perhaps because the measured faces were oxidised. Changes of metal on one crystal were 0.44 off, against 0.70, and changes of crystal 0.92, against 0.36. The angle was not scored, and the height and the barrier are unchecked. Only six of the listed crystals were compared, and no film of Sb, Bi or a compound.", "properties": {}}, "caution": "Some of these results are doubtful; see the notes after them.", "work_of_adhesion_J_per_m2": 1.15, "work_to_part_J_per_m2": 1.47, "work_to_part_before_sides_relax_J_per_m2": 3.48, "work_to_part_by_PET_MAD_J_per_m2": null, "given_back_as_sides_relax_J_per_m2": null, "contact_angle_degrees": 0, "metal_surface_energy_J_per_m2": 0.58, "ceramic_surface_energy_mean_of_both_faces_J_per_m2": 2.9, "first_layer_above_highest_ceramic_atom_angstrom": 1.88, "first_layer_to_nearest_ceramic_atom": {"Zn–Si": {"least_angstrom": 2.37, "mean_angstrom": 2.93, "film_atoms": 14, "film_atoms_near_the_least": 4, "near_means_within_angstrom": 0.35}, "Zn–N": {"least_angstrom": 1.92, "mean_angstrom": 2.97, "film_atoms": 14, "film_atoms_near_the_least": 4, "near_means_within_angstrom": 0.35}}, "in_the_top_angstrom_of_a_cell_of_the_bare_face": "5 N and 3 Si, for the reconstruction under the film", "area_angstrom2": 86.9, "film_principal_strains": [0.0685, -0.0205], "angle_as_laid_between_film_shortest_in_plane_bond_and_face_shortest_repeat_degrees": 24.7, "k_mesh": [3, 3, 1], "electron_barrier_with_HSE06_edges_eV": 3.8, "ceramic_HSE06_gap_on_its_mesh_eV": 6.14, "barrier_range_over_the_middle_atoms_eV": 0.54, "barrier_definition": "The bulk's HSE06 conduction edge, lined up on the electrostatic potential at the slab's middle atoms, less the slab's r²SCAN+rVV10 Fermi level. The range is the span of those atoms' line-ups. That span is between single sites of a thin, relaxed slab, and isn't the mean's error. In 173 test designs the innermost atoms alone moved the mean by at most about 0.25 eV.", "crystals": ["Si₃N₄ is indexed in P31c, with a = 7.742 Å, c = 5.614 Å, as DFT relaxed it. It started from the Materials Project's entry mp-2245, which PET-MAD relaxed first."], "structure_relaxed_by_PET_MAD": {"cell_angstrom": [[-7.742, 5.614, 0.0], [-7.742, -5.614, 0.0], [0.0, 0.0, 32.287]], "elements": ["Si", "Si", "Si", "Si", "N", "N", "N", "N", "N", "N", "N", "N", "N", "N", "Si", "Si", "Si", "Si", "Si", "Si", "Si", "Si", "N", "N", "N", "N", "N", "N", "N", "N", "N", "N", "N", "N", "Si", "Si", "Si", "Si", "Si", "Si", "Si", "Si", "N", "N", "N", "N", "N", "N", "N", "N", "N", "N", "Si", "Si", "Si", "Si", "Si", "Si", "Si", "Si", "N", "N", "N", "N", "N", "N", "N", "N", "N", "N", "Si", "Si", "Si", "Si", "Si", "Si", "Si", "Si", "N", "N", "N", "N", "N", "N", "N", "N", "N", "N", "N", "N", "Si", "Si", "Si", "Si", "Si", "Si", "Si", "Si", "N", "N", "N", "N", "N", "N", "N", "N", "N", "N", "Si", "Si", "Si", "Si", "Zn", "Zn", "Zn", "Zn", "Zn", "Zn", "Zn", "Zn", "Zn", "Zn", "Zn", "Zn", "Zn", "Zn", "Zn", "Zn", "Zn", "Zn", "Zn", "Zn", "Zn", "Zn", "Zn", "Zn", "Zn", "Zn", "Zn", "Zn", "Zn", "Zn", "Zn", "Zn", "Zn", "Zn", "Zn", "Zn", "Zn", "Zn", "Zn", "Zn", "Zn", "Zn", "Zn", "Zn", "Zn", "Zn", "Zn", "Zn", "Zn", "Zn", "Zn", "Zn", "Zn", "Zn", "Zn", "Zn"], "positions_angstrom": [[-10.139, -2.974, 6.534], [-10.139, 2.64, 6.534], [-12.058, -1.124, 6.71], [-4.316, -1.124, 6.71], [-6.486, 2.674, 5.5], [-6.486, -2.94, 5.5], [-13.108, 0.078, 5.989], [-5.366, 0.078, 5.989], [-11.666, -2.646, 5.928], [-3.924, -2.646, 5.928], [-9.051, -4.205, 6.053], [-9.051, 1.409, 6.053], [-9.053, -1.675, 6.152], [-9.053, 3.94, 6.152], [-7.848, -2.92, 6.346], [-7.848, 2.694, 6.346], [-9.157, -0.114, 6.854], [-1.415, -0.114, 6.854], [-13.955, 0.022, 7.577], [-6.213, 0.022, 7.577], [-12.969, 1.82, 6.013], [-5.227, 1.82, 6.013], [-10.782, -0.17, 7.486], [-3.04, -0.17, 7.486], [-13.096, -1.355, 8.086], [-5.354, -1.355, 8.086], [-7.843, -0.031, 8.052], [-0.1, -0.031, 8.052], [-7.652, -2.879, 8.14], [-7.652, 2.735, 8.14], [-5.274, 1.491, 8.033], [-13.016, 1.491, 8.033], [-10.386, -3.182, 8.268], [-10.386, 2.432, 8.268], [-3.626, 1.061, 8.594], [-11.368, 1.061, 8.594], [-6.079, 2.876, 8.725], [-6.079, -2.738, 8.725], [-8.972, -2.937, 9.21], [-8.972, 2.677, 9.21], [-8.079, -0.091, 9.775], [-0.337, -0.091, 9.775], [-8.936, -4.313, 10.279], [-8.936, 1.302, 10.279], [-8.95, -1.525, 10.213], [-8.95, 4.09, 10.213], [-3.872, 0.802, 10.279], [-11.614, 0.802, 10.279], [-6.017, 2.644, 10.432], [-6.017, -2.97, 10.432], [-14.308, -0.189, 10.652], [-6.566, -0.189, 10.652], [-5.442, 1.1, 10.974], [-13.184, 1.1, 10.974], [-2.522, 1.1, 11.358], [-10.264, 1.1, 11.358], [-6.393, 3.907, 11.523], [-6.393, -1.707, 11.523], [-9.327, -1.732, 11.896], [-9.327, 3.88, 11.893], [-10.475, -3.0, 12.207], [-10.475, 2.614, 12.208], [-9.95, -0.202, 12.445], [-2.212, -0.21, 12.451], [-7.747, -2.038, 12.546], [-7.751, 3.581, 12.556], [-5.074, 1.313, 12.664], [-12.827, 1.32, 12.658], [-12.867, -1.492, 12.689], [-5.12, -1.49, 12.695], [-4.202, 2.744, 13.148], [-4.204, -2.872, 13.139], [-12.937, -0.066, 13.66], [-5.174, -0.067, 13.679], [-9.989, -0.07, 14.163], [-2.236, -0.08, 14.17], [-7.544, 3.902, 14.245], [-7.551, -1.706, 14.23], [-14.481, -0.166, 14.438], [-6.729, -0.173, 14.434], [-9.191, -1.491, 14.737], [-9.184, 4.116, 14.795], [-11.602, -0.029, 14.745], [-3.835, -0.05, 14.783], [-3.922, 2.784, 14.875], [-11.674, 2.78, 14.874], [-9.163, -4.29, 14.711], [-9.174, 1.335, 14.724], [-6.768, 2.642, 15.158], [-6.773, -2.975, 15.15], [-7.554, 1.095, 15.268], [-7.563, -4.523, 15.284], [-9.993, -2.891, 15.374], [-10.014, 2.711, 15.389], [-5.266, 2.806, 16.038], [-5.288, -2.78, 16.004], [-11.831, -0.059, 16.437], [-4.062, -0.033, 16.488], [-5.111, 1.292, 16.91], [-12.806, 1.349, 16.98], [-13.035, -1.242, 16.855], [-5.25, -1.273, 16.914], [-7.722, -5.065, 16.961], [-7.739, 0.546, 16.916], [-9.781, -3.087, 17.031], [-9.881, 2.487, 17.116], [-10.478, -0.161, 17.406], [-2.719, -0.147, 17.563], [-1.495, 1.075, 17.689], [-9.239, 0.95, 17.686], [-6.241, 0.115, 17.61], [-13.957, 0.082, 17.67], [-11.591, 2.255, 18.427], [-14.466, 1.83, 20.005], [-16.128, -0.246, 20.054], [-16.981, -1.673, 18.216], [-15.693, 4.202, 19.95], [-17.238, 2.117, 20.056], [-19.014, 0.253, 19.549], [-13.098, 3.897, 19.729], [-17.811, 3.861, 18.39], [-19.936, 2.79, 19.878], [-21.651, 0.705, 19.985], [-21.045, 5.128, 19.985], [-22.713, 3.081, 19.789], [-16.7, 6.701, 20.065], [-11.05, 2.798, 20.848], [-14.24, 3.323, 22.216], [-15.982, 1.334, 22.227], [-17.683, -0.737, 22.136], [-15.403, 5.679, 22.153], [-17.186, 3.778, 22.109], [-18.795, 1.719, 22.146], [-20.221, -0.462, 22.02], [-18.219, 6.211, 22.168], [-19.829, 4.204, 22.089], [-21.476, 2.096, 22.154], [-13.037, 1.049, 22.134], [-14.82, -1.074, 22.167], [-24.259, 2.562, 22.19], [-11.742, 1.442, 24.417], [-14.507, 1.843, 24.417], [-16.166, -0.162, 24.417], [-17.825, -2.167, 24.417], [-15.613, 4.249, 24.417], [-17.272, 2.244, 24.417], [-18.931, 0.239, 24.417], [-12.848, 3.848, 24.417], [-18.378, 4.65, 24.417], [-20.037, 2.645, 24.417], [-21.696, 0.64, 24.417], [-21.143, 5.051, 24.417], [-22.802, 3.046, 24.417], [-16.719, 6.655, 24.417], [-11.558, 2.912, 26.787], [-14.323, 3.313, 26.787], [-15.982, 1.308, 26.787], [-17.641, -0.697, 26.787], [-15.429, 5.719, 26.787], [-17.088, 3.714, 26.787], [-18.747, 1.709, 26.787], [-20.406, -0.296, 26.787], [-18.194, 6.12, 26.787], [-19.853, 4.115, 26.787], [-21.512, 2.11, 26.787], [-13.217, 0.907, 26.787], [-14.876, -1.098, 26.787], [-24.277, 2.511, 26.787]]}, "structure_relaxed_by_DFT": {"cell_angstrom": [[-7.742, 5.614, 0.0], [-7.742, -5.614, 0.0], [0.0, 0.0, 32.287]], "elements": ["Si", "Si", "Si", "Si", "N", "N", "N", "N", "N", "N", "N", "N", "N", "N", "Si", "Si", "Si", "Si", "Si", "Si", "Si", "Si", "N", "N", "N", "N", "N", "N", "N", "N", "N", "N", "N", "N", "Si", "Si", "Si", "Si", "Si", "Si", "Si", "Si", "N", "N", "N", "N", "N", "N", "N", "N", "N", "N", "Si", "Si", "Si", "Si", "Si", "Si", "Si", "Si", "N", "N", "N", "N", "N", "N", "N", "N", "N", "N", "Si", "Si", "Si", "Si", "Si", "Si", "Si", "Si", "N", "N", "N", "N", "N", "N", "N", "N", "N", "N", "N", "N", "Si", "Si", "Si", "Si", "Si", "Si", "Si", "Si", "N", "N", "N", "N", "N", "N", "N", "N", "N", "N", "Si", "Si", "Si", "Si", "Zn", "Zn", "Zn", "Zn", "Zn", "Zn", "Zn", "Zn", "Zn", "Zn", "Zn", "Zn", "Zn", "Zn", "Zn", "Zn", "Zn", "Zn", "Zn", "Zn", "Zn", "Zn", "Zn", "Zn", "Zn", "Zn", "Zn", "Zn", "Zn", "Zn", "Zn", "Zn", "Zn", "Zn", "Zn", "Zn", "Zn", "Zn", "Zn", "Zn", "Zn", "Zn", "Zn", "Zn", "Zn", "Zn", "Zn", "Zn", "Zn", "Zn", "Zn", "Zn", "Zn", "Zn", "Zn", "Zn"], "positions_angstrom": [[-10.139, -2.974, 6.534], [-10.139, 2.64, 6.534], [-12.058, -1.124, 6.71], [-4.316, -1.124, 6.71], [-6.486, 2.674, 5.5], [-6.486, -2.94, 5.5], [-13.108, 0.078, 5.989], [-5.366, 0.078, 5.989], [-11.666, -2.646, 5.928], [-3.924, -2.646, 5.928], [-9.051, -4.205, 6.053], [-9.051, 1.409, 6.053], [-9.053, -1.675, 6.152], [-9.053, 3.94, 6.152], [-7.848, -2.92, 6.346], [-7.848, 2.694, 6.346], [-9.157, -0.114, 6.854], [-1.415, -0.114, 6.854], [-13.955, 0.022, 7.577], [-6.213, 0.022, 7.577], [-12.969, 1.82, 6.013], [-5.227, 1.82, 6.013], [-10.782, -0.17, 7.486], [-3.04, -0.17, 7.486], [-13.096, -1.355, 8.086], [-5.354, -1.355, 8.086], [-7.843, -0.031, 8.052], [-0.1, -0.031, 8.052], [-7.652, -2.879, 8.14], [-7.652, 2.735, 8.14], [-5.274, 1.491, 8.033], [-13.016, 1.491, 8.033], [-10.386, -3.182, 8.268], [-10.386, 2.432, 8.268], [-3.626, 1.061, 8.594], [-11.368, 1.061, 8.594], [-6.079, 2.876, 8.725], [-6.079, -2.738, 8.725], [-8.972, -2.937, 9.21], [-8.972, 2.677, 9.21], [-8.079, -0.091, 9.775], [-0.337, -0.091, 9.775], [-8.936, -4.313, 10.279], [-8.936, 1.302, 10.279], [-8.95, -1.525, 10.213], [-8.95, 4.09, 10.213], [-3.872, 0.802, 10.279], [-11.614, 0.802, 10.279], [-6.017, 2.644, 10.432], [-6.017, -2.97, 10.432], [-14.308, -0.189, 10.652], [-6.566, -0.189, 10.652], [-5.442, 1.1, 10.974], [-13.184, 1.1, 10.974], [-2.522, 1.1, 11.358], [-10.264, 1.1, 11.358], [-6.393, 3.907, 11.523], [-6.393, -1.707, 11.523], [-9.328, -1.731, 11.897], [-9.328, 3.882, 11.895], [-10.476, -2.998, 12.202], [-10.475, 2.614, 12.205], [-9.954, -0.201, 12.443], [-2.218, -0.21, 12.45], [-7.747, -2.029, 12.544], [-7.752, 3.594, 12.556], [-5.075, 1.314, 12.66], [-12.831, 1.322, 12.654], [-12.867, -1.488, 12.684], [-5.119, -1.487, 12.691], [-4.204, 2.747, 13.141], [-4.205, -2.87, 13.135], [-12.94, -0.064, 13.658], [-5.174, -0.066, 13.677], [-9.986, -0.064, 14.161], [-2.235, -0.075, 14.17], [-7.545, 3.908, 14.247], [-7.551, -1.7, 14.228], [-14.481, -0.161, 14.441], [-6.729, -0.168, 14.43], [-9.191, -1.486, 14.729], [-9.185, 4.121, 14.793], [-11.6, -0.015, 14.733], [-3.834, -0.044, 14.776], [-3.925, 2.793, 14.862], [-11.676, 2.788, 14.868], [-9.161, -4.285, 14.7], [-9.173, 1.342, 14.717], [-6.768, 2.647, 15.154], [-6.777, -2.967, 15.15], [-7.555, 1.1, 15.263], [-7.567, -4.516, 15.284], [-9.995, -2.886, 15.36], [-10.015, 2.713, 15.388], [-5.264, 2.816, 16.03], [-5.29, -2.768, 16.001], [-11.828, -0.051, 16.426], [-4.057, -0.022, 16.486], [-5.115, 1.298, 16.888], [-12.806, 1.358, 16.968], [-13.043, -1.226, 16.831], [-5.251, -1.26, 16.909], [-7.728, -5.042, 16.962], [-7.745, 0.556, 16.904], [-9.805, -3.083, 17.016], [-9.898, 2.487, 17.115], [-10.49, -0.158, 17.418], [-2.733, -0.136, 17.587], [-1.508, 1.094, 17.7], [-9.241, 0.95, 17.708], [-6.248, 0.131, 17.611], [-13.963, 0.098, 17.668], [-11.604, 2.297, 18.401], [-14.5, 1.817, 20.001], [-16.194, -0.297, 20.108], [-17.002, -1.665, 18.216], [-15.664, 4.174, 19.905], [-17.202, 2.099, 20.029], [-18.997, 0.2, 19.635], [-13.026, 3.818, 19.874], [-17.899, 3.837, 18.4], [-19.955, 2.76, 19.904], [-21.668, 0.662, 19.945], [-21.136, 5.095, 19.961], [-22.757, 3.063, 19.84], [-16.632, 6.628, 20.051], [-10.928, 2.727, 20.806], [-14.261, 3.311, 22.191], [-15.996, 1.301, 22.199], [-17.768, -0.768, 22.102], [-15.388, 5.675, 22.123], [-17.133, 3.762, 22.084], [-18.771, 1.725, 22.11], [-20.325, -0.382, 22.05], [-18.185, 6.19, 22.121], [-19.808, 4.214, 22.034], [-21.496, 2.116, 22.112], [-13.014, 1.043, 22.06], [-14.802, -1.059, 22.157], [-24.236, 2.566, 22.148], [-11.728, 1.437, 24.35], [-14.493, 1.838, 24.35], [-16.152, -0.167, 24.35], [-17.811, -2.172, 24.35], [-15.599, 4.244, 24.35], [-17.258, 2.239, 24.35], [-18.917, 0.234, 24.35], [-12.834, 3.843, 24.35], [-18.364, 4.645, 24.35], [-20.023, 2.64, 24.35], [-21.682, 0.635, 24.35], [-21.129, 5.046, 24.35], [-22.788, 3.041, 24.35], [-16.705, 6.65, 24.35], [-11.544, 2.908, 26.72], [-14.309, 3.309, 26.72], [-15.968, 1.304, 26.72], [-17.627, -0.702, 26.72], [-15.415, 5.715, 26.72], [-17.074, 3.71, 26.72], [-18.733, 1.704, 26.72], [-20.392, -0.3, 26.72], [-18.18, 6.116, 26.72], [-19.839, 4.111, 26.72], [-21.498, 2.106, 26.72], [-13.203, 0.902, 26.72], [-14.862, -1.103, 26.72], [-24.263, 2.507, 26.72]]}, "work_of_adhesion_is_capped": "The calculated work to part is larger than the metal's own work of cohesion, so the work of adhesion is the latter. The work to part is the interface's, and a margin of under about 0.1 J/m² doesn't settle which would break first.", "notes_on_the_results": {"warnings": ["The first layer has been pulled out of shape. For 1 of its 14 Zn, the nearest atom of the film's other layers is 3.76 Å away, against 2.80 Å as it was laid. Parting the film just behind that layer wasn't calculated.", "The film lies on a reconstruction that, when bare, is 0.28 J/m² above the other. The work to part assumes that the face has time to rebuild as it's bared, and would be 1.75 J/m² if it hadn't. A film that is laid cold may stay on the lower reconstruction, where it takes 0.63 J/m² to part.", "The face's reconstructions come from short searches, so the film or the bare face may prefer yet another.", "In every placing that PET-MAD tried, some atom left its layer, so this interface is not abrupt."], "why_null": "work_to_part_by_PET_MAD_J_per_m2 and given_back_as_sides_relax_J_per_m2 weren't calculated for the slabs that give the work to part."}, "run_times": ["search of a film's placings with PET-MAD (168 atoms): 203 s on 16 vCPUs (Intel Xeon).", "r²SCAN+rVV10 relaxation of a slab, 5 runs (56 to 168 atoms): 51 to 998 s each on 16 vCPUs (AMD EPYC, Intel Xeon).", "r²SCAN+rVV10 single point of a bare slab, 2 runs (112 atoms): 42 to 92 s each on 16 vCPUs (Intel Xeon).", "r²SCAN+rVV10 single point of a bare film in the DFT code, 2 runs (56 atoms): 27 to 88 s each on 16 vCPUs (AMD EPYC, Intel Xeon).", "r²SCAN+rVV10 single point of a joined cell, 2 runs (168 atoms): 154 to 378 s each on 16 vCPUs (Intel Xeon).", "r²SCAN+rVV10 single point of a crystal (28 atoms): 23 s on 16 vCPUs (Intel Xeon).", "HSE06 single point of a crystal (28 atoms): 81 s on 16 vCPUs (Intel Xeon).", "search of a film's placings with PET-MAD (168 atoms): 158 s on 16 vCPUs (AMD EPYC).", "r²SCAN+rVV10 relaxation of a joined cell (168 atoms): 1,057 s on 16 vCPUs (Intel Xeon).", "r²SCAN+rVV10 relaxation of a bare slab, 2 runs (112 atoms): 100 to 282 s each on 16 vCPUs (AMD EPYC).", "r²SCAN+rVV10 relaxation of a bare film in the DFT code, 2 runs (56 atoms): 103 to 157 s each on 16 vCPUs (AMD EPYC, Intel Xeon)."]}